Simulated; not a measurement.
{"formula": "Pt12AgZn3", "space_group": "P4/mmm", "property": "relaxed structure and formation energy", "method": {"name": "r²SCAN", "program": "our DFT code", "known_error": "On alloys and other crystals with few anions or none in our tests, it missed measured formation enthalpies by 0.05 eV per atom and volumes by 1.5% on average. Its competing phases and elements may have used any of our builds. Put on one zero, their energies agreed within 0.13 meV per atom in nine of ten, but about one magnetic run in fifty ended in another state."}, "notes": ["A learned potential took the relaxation's first steps, and DFT finished it. No distortion of lower symmetry was looked for, except any that an order of spins or orbitals brings, so the crystal may be unstable against one.", "The values with spin–orbit coupling rest on a further run, with no atom moved. All the others leave it out. In our tests on six compounds, our DFT code and VASP differed by 0.01 eV per atom on average in the coupling's effect on the formation energy.", "The hull is built from a list of measured and predicted phases of these elements, in the same method. Most of those were relaxed by a learned potential and then loosely by DFT, which in a few left the potential's cell as it was.", "In our tests the cohesive energies of 22 transition metals missed by 0.4 eV per atom on average, and a compound carries its elements' errors in proportion.", "The states at the Fermi level are averaged over about 0.1 eV.", "A label such as Pt1 counts that element's sites, in the structure's order.", "The formation energy is relative to fcc Pt, fcc Ag and hcp Zn.", "Our list of phases has no other structure of this formula, so none was compared."], "structure": {"cell": {"a": 3.919, "c": 15.621}, "sites": [["Pt", "1a", 0, 0, 0], ["Pt", "1b", 0, 0, 0.5], ["Pt", "2g", 0, 0, 0.2529], ["Pt", "4i", 0, 0.5, 0.1303], ["Pt", "4i", 0, 0.5, 0.3763], ["Ag", "1c", 0.5, 0.5, 0], ["Zn", "1d", 0.5, 0.5, 0.5], ["Zn", "2h", 0.5, 0.5, 0.2529]], "relaxed_in": "r²SCAN", "before_relaxation": {"source": "a calculated one from the Alexandria database", "space_group": "P4/mmm", "cell": {"a": 3.951, "c": 15.765}, "sites": [["Pt", "1a", 0, 0, 0], ["Pt", "1b", 0, 0, 0.5], ["Pt", "2g", 0, 0, 0.2528], ["Pt", "4i", 0, 0.5, 0.1301], ["Pt", "4i", 0, 0.5, 0.3764], ["Ag", "1c", 0.5, 0.5, 0], ["Zn", "1d", 0.5, 0.5, 0.5], ["Zn", "2h", 0.5, 0.5, 0.2529]]}}, "values": {"formation_energy_eV_per_atom": -0.275, "energy_above_hull_meV_per_atom": 18, "cohesive_energy_eV_per_atom": 4.99, "band_gap_eV": 0.0, "states_at_fermi_level_per_eV_per_atom": 0.8, "unenhanced_sommerfeld_coefficient_mJ_per_K2_per_mol_of_atoms": 1.88, "density_g_per_cm3": 18.31, "volume_Å3_per_atom": 14.99, "magnetic_order": "none", "formation_energy_with_spin_orbit_eV_per_atom": -0.253, "band_gap_with_spin_orbit_eV": 0.0, "states_at_fermi_level_with_spin_orbit_per_eV_per_atom": 0.85, "dimensions_of_bonding": 3, "is_polar": false, "nearest_neighbours_Å": {"Pt–Pt": 2.74, "Pt–Zn": 2.74, "Pt–Ag": 2.77}, "neighbours": {"Pt1": "4 Ag at 2.77 Å and 8 Pt at 2.82 Å [cuboctahedron]", "Pt2, Pt3 and Pt5": "8 Pt at 2.74 to 2.77 Å and 4 Zn at 2.75 to 2.77 Å [cuboctahedron]", "Pt4": "8 Pt (2 at 2.74, 4 at 2.77 and 2 at 2.82 Å), 2 Zn at 2.74 Å and 2 Ag at 2.82 Å [cuboctahedron]", "Ag": "12 Pt (4 at 2.77 and 8 at 2.82 Å) [cuboctahedron]", "Zn1 and Zn2": "12 Pt at 2.74 to 2.77 Å [cuboctahedron]"}, "shortest_distances_of_other_pairs_Å": {"Zn–Zn": 3.86, "Ag–Ag": 3.92, "Ag–Zn": 3.95}, "lowest_mixture_of_other_formulas": [{"formula": "Pt3Zn", "space_group": "Pm-3m", "share_of_atoms": 0.5, "formation_energy_eV_per_atom": -0.364, "structure_is_from": "the Materials Project"}, {"formula": "Pt5Zn", "space_group": "Cmmm", "share_of_atoms": 0.375, "formation_energy_eV_per_atom": -0.267, "structure_is_from": "Alexandria"}, {"formula": "PtAg", "space_group": "R-3m", "share_of_atoms": 0.125, "formation_energy_eV_per_atom": -0.082, "structure_is_from": "the Materials Project"}], "energy_above_that_mixture_meV_per_atom": 18}, "notes_on_the_results": {"notes": ["No lower state came from starting with parallel or opposed spins."]}, "run_times": {"relaxation_and_ground_state": ["The learned potential PET-MAD, first guess at the structure, which DFT may not use (16 atoms): 13 s on 4 vCPUs (Intel Xeon).", "Our DFT code, r²SCAN single point, 2 runs (16 atoms): 24 s (32 k-points, spin-polarised) and 27 s (243 k-points, light settings) on 4 vCPUs (Intel Xeon).", "Our DFT code, r²SCAN single point, 13 runs (16 atoms): from 11 s to 37 s (both of those: 243 k-points, spin-polarised, light settings) on 16 vCPUs (Intel Xeon), summing to 4.5 min.", "Our DFT code, r²SCAN relaxation (16 atoms, 196 k-points, 4 steps): 17 s on 16 vCPUs (Intel Xeon).", "Our DFT code, r²SCAN single point with band energies (16 atoms, 196 k-points, bands at 111 k-points): 22 s on 16 vCPUs (Intel Xeon).", "Our DFT code, r²SCAN single point with density of states (16 atoms, 98 k-points, 784-point k-mesh for the density of states): 16 s on 16 vCPUs (Intel Xeon).", "Our DFT code, r²SCAN+SOC single point with density of states (16 atoms, 98 k-points, 784-point k-mesh for the density of states): 78 s on 16 vCPUs (Intel Xeon).", "Together these used 1.9 vCPU-hours."]}}